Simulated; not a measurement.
{"molecule": "NiI", "what": "The cross section and rate for the ionisation of nickel monoiodide by electrons, with its polarisability, in the gas", "formula": "INi", "about": "Each species is calculated as one molecule in vacuum, in its lowest form found. Molecules are chosen to fill series, and some have never been made.", "series": ["The ions of MI, in the gas", "The ions of NiX, in the gas"], "method": {"structure": "The lowest form found of the neutral, a doublet, from starts that the learned potential OrbMol-v2 proposed. It was relaxed in ωB97X-D3(BJ), in PySCF.", "cross_section": "The binary-encounter-Bethe (BEB) model of Kim and Rudd (Phys. Rev. A 50, 3954), a formula with no fitted constant, on the binding and kinetic energies of Hartree–Fock orbitals from PySCF 2.15.1. Those are in def2-TZVP. The level with the largest share (84%) of the orbital that ωB97X-D3(BJ)'s ion lacks is moved to ωB97M-V's vertical ionisation energy, as is any that lies above that, and the others keep Hartree–Fock's energies, which are often too deep. The rates depend strongly on those levels, so they're rougher than the peak. It's the total over all the ions that a collision gives, but leaves out excitation followed by autoionisation. Orbitals of like energies are listed together. Atoms beyond Ne have that basis uncontracted, and SBKJC core potentials, after Huo and Kim (Chem. Phys. Lett. 319, 576). Ionisation from those cores is left out.", "on_G₀W₀'s_levels": "The same sum, on ωB97X-D3(BJ)'s orbitals in that basis, with their binding energies from PySCF's G₀W₀ (density-fitted, by analytic continuation), and with no level moved. Each estimates a band of the photoelectron spectrum, without spin–orbit coupling, though beyond about 20 eV a real band often breaks up into satellites. Levels that DFT puts deeper than 40 eV only keep DFT's energies, and are marked so. A level's make-up is Löwdin's, in the free atoms' orbitals. Each spin has levels of its own, which only roughly stand for the ion's multiplets.", "dipole_and_polarisability": "ωB97M-V without its VV10 term, in PySCF, with all electrons in x2c-TZVPPall and diffuse functions. The polarisability is the electronic part alone, from the dipole in small static fields."}, "checks_against_measurements": ["On 1 measured peak cross section of a transition metal's compound, BEB on Hartree–Fock's levels is off by 0.30 Å² (2.0%), but that is too few to judge. BEB on G₀W₀'s levels is off by 9.7%.", "The rates, and the cross sections away from the peak, aren't checked.", "On 23 measured first photoelectron bands of transition metals' compounds (mostly closed shells), G₀W₀ is off by a mean of 0.25 eV (2.6%) and at most 0.7 eV, which passes the limit of 5% that was set beforehand. Their deeper levels aren't checked.", "On 16 measured polarisabilities (of hydrides, halides, three metallocenes and OsO4), ωB97M-V is off by a mean of 0.31 Å³ (3.6%), which passes the limit of 6% that was set beforehand, as do its trends. It had no case like this one, so this counts as unchecked."], "doubts": ["Some of these results are doubtful; see the notes after them."], "vertical_ionisation_energy_eV": {"ωB97M-V": 8.59, "PBE0-D3(BJ)": 8.43, "r²SCAN-D4": 8.12, "B2GP-PLYP-D3(BJ)": 9.28, "CCSD(T)": 8.66}, "Hartree–Fock_orbitals_[binding_eV,kinetic_eV,electrons]": [[8.9, 24.6, 2, "moved to the ionisation energy"], [9.0, 19.8, 2], [9.7, 50.8, 1], [9.9, 29.3, 1], [12.3, 168.3, 1], [13.2, 211.2, 2], [14.0, 204.1, 1], [14.5, 224.8, 3], [15.1, 233.9, 1], [16.5, 238.7, 1], [22.8, 12.1, 2], [83.5, 124.6, 2], [85.9, 125.1, 2], [88.5, 125.8, 2], [130.2, 65.8, 1], [133.3, 66.1, 1]], "BEB_cross_section_Å²": {"10 eV": 0.57, "12 eV": 1.72, "15 eV": 3.25, "20 eV": 5.22, "30 eV": 7.46, "50 eV": 8.9, "70 eV": 8.98, "100 eV": 8.54, "200 eV": 6.83, "500 eV": 4.21, "1000 eV": 2.64}, "its_peak": {"eV": 62, "Å²": 9.02}, "BEB_rate_coefficient_for_Maxwellian_electrons_m³_per_s": {"kT = 2 eV": {"value": 7.6e-16, "with_the_methods'_highest_and_lowest_ionisation_energies": [5.8e-16, 9e-16]}, "kT = 3 eV": {"value": 4.5e-15, "with_the_methods'_highest_and_lowest_ionisation_energies": [3.7e-15, 5.1e-15]}, "kT = 5 eV": {"value": 2.2e-14, "with_the_methods'_highest_and_lowest_ionisation_energies": [1.9e-14, 2.3e-14]}, "kT = 10 eV": {"value": 8.4e-14, "with_the_methods'_highest_and_lowest_ionisation_energies": [7.7e-14, 8.9e-14]}}, "on_G₀W₀'s_levels": {"G₀W₀_levels_[binding_eV,kinetic_eV,electrons,make-up]": [[8.7, 61.0, 2, "80% I 5p"], [8.8, 136.6, 1, "57% Ni 3d, 24% Ni 4s"], [8.9, 41.2, 2, "89% I 5p"], [9.5, 89.4, 1, "44% I 5p, 33% Ni 3d"], [10.3, 177.9, 2, "80% Ni 3d"], [10.7, 77.9, 1, "60% I 5p, 33% Ni 3d"], [10.9, 232.7, 1, "100% Ni 3d"], [11.0, 202.6, 2, "89% Ni 3d"], [11.1, 142.0, 1, "62% Ni 3d, 34% I 5p"], [11.5, 235.8, 1, "100% Ni 3d"], [12.4, 240.6, 1, "100% Ni 3d"], [20.0, 11.8, 2, "94% I 5s"], [73.2, 124.7, 4, "100% Ni 3p", "DFT's"], [75.3, 125.7, 2, "100% Ni 3p", "DFT's"], [114.7, 65.8, 2, "100% Ni 3s", "DFT's"]], "BEB_cross_section_Å²": {"10 eV": 0.376, "12 eV": 1.21, "15 eV": 2.53, "20 eV": 4.23, "30 eV": 6.52, "50 eV": 8.35, "70 eV": 8.81, "100 eV": 8.76, "200 eV": 7.46, "500 eV": 4.81, "1000 eV": 3.06}, "its_peak": {"eV": 80, "Å²": 8.85}, "BEB_rate_coefficient_for_Maxwellian_electrons_m³_per_s": {"kT = 2 eV": 5.5e-16, "kT = 3 eV": 3.4e-15, "kT = 5 eV": 1.7e-14, "kT = 10 eV": 7.2e-14}, "agreement": "Its first level, at 8.69 eV, is 1% below ωB97M-V's vertical ionisation energy without its spin–orbit shift. Its peak is 2% below that on Hartree–Fock's levels, and its rate at kT = 3 eV is 24% below theirs."}, "in_ωB97M-V": {"dipole_moment_D": 4.71, "mean_polarisability_Å³": 9.59}, "atoms_in_ωB97X-D3(BJ)_Å": "Ni 0.000 0.000 0.000; I -2.335 -0.144 -0.372", "notes_on_the_results": {"doubts": ["The double hybrid lies 0.69 eV outside the other functionals' range for the vertical ionisation energy. Either side may be wrong, as where one determinant describes a species badly.", "The spin–orbit shift, which is only rough for a transition metal's ions, is 0.17 eV for the vertical ionisation energy.", "In B2GP-PLYP-D3(BJ), NiI⁺ at the neutral's structure slid away from the electronic state that it started in."]}, "run_times": ["ωB97X-D3(BJ) relaxations of a neutral species, with its vibrations, and its single points in four functionals and with spin–orbit coupling, and its ions at that structure, its Hartree–Fock orbitals and its dipole in small fields, in PySCF (2 atoms): 372 s on 4 vCPUs (Intel Xeon).", "ωB97X-D3(BJ) single points of a neutral and its cation, with the neutral's Hartree–Fock orbitals and G0W0 levels, in PySCF (2 atoms): 64 s on 4 vCPUs (AMD EPYC)."]}